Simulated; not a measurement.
{"material": "amorphous Al₀.₇Tm₀.₃O₁.₅ on monolayer WSe₂", "family": "amorphous insulators on monolayer channels", "design": {"channel": "WSe2", "host": "Al", "guest": "Tm", "share": 0.3, "nitrogen": 0}, "what": "one periodic stack of amorphous Al₀.₇Tm₀.₃O₁.₅ and monolayer WSe₂, with two interfaces", "formula": "Al38Tm16W12H8O85Se24", "method": "A stack is periodic, with one perfect trigonal prismatic sheet of 12 formula units between the two faces of a film of the insulator. The film was melted and quenched alone by the learned potential PET-MAD, with every mass set to 25 u, and four hydrogens on each face, which extra anions balance (two H₂O in an oxide). Restraints kept it within 21 Å, the anions apart, and each hydrogen on an anion near its face. That potential, with D3's dispersion, laid the sheet on the film and set the stack's height. Then r²SCAN+rVV10 relaxed its atoms for up to about eight steps at Γ, and r²SCAN at one other k-point lined up the sheet and the film's middle by the potentials at their atoms. The insulator's edges are medians over 6 cells of the glass alone, which PET-MAD quenched and r²SCAN relaxed. They are from PBE0 with 1/ε∞ of exact exchange, in one snapshot of PET-MAD's zero-point and 300 K vibrations. The sheet is cut from the 2H crystal, as r²SCAN+rVV10 relaxes that. Its edges are the free sheet's in HSE06, each moved as spin–orbit coupling moves r²SCAN's. The code is our DFT code, but for the crystal, the spin–orbit shifts and the glass's ε∞, which are VASP's.", "check_against_measurements": {"summary": "This method failed its check, against 20 barriers for holes by photoemission on MoS₂ and WS₂ of one or more layers. A change of insulator was 1.31 eV off (root mean square), where 0.5 was allowed and predicting no change gives 1.28. The values were 1.0 eV off, and the worst, one each of TiO₂ and ZnO, 2.5 eV. Three changes of channel on silica were 0.95 eV off, against 0.57. Six conduction edges by internal photoemission were from 0.4 eV too low to 1.4 eV too high. These figures are from before hydrogen was tethered to the anions in the melt. The channel's gap, which the barrier for electrons subtracts, is unchecked, as are the density, the permittivity and the bonds.", "properties": {}}, "known_limit": "Where our DFT code holds a lanthanide's 4f shell in the core, it uses pslibrary's PAW files with an added f projector. That projector was set by agreement with VASP, so a repeat in VASP isn't wholly independent.", "caveats": ["The barriers rest on the dipoles of the film's faces, which the potential and the assumed amount of hydrogen set, and the standard errors leave that out. The potential feels no long-range field, and nothing keeps a film unpolarised. So a stack's barriers are for the film's middle, between faces whose own can differ by 2 eV. An insulator that is grown on a sheet may meet it quite differently, and its screening of the sheet's gap isn't included.", "A stack has a gap if r²SCAN gives it over 0.3 eV at its one k-point. The others are averaged in, and the mean is unsound if they are the majority.", "The learned potential treated Tm as Lu. DFT has Tm with its 4f shell in the core, so the edges leave out any 4f levels.", "By our own rule, a cell is partly crystallised if its cations' strongest Bragg peak is over half a perfect crystal's. Glassy ones have 0.15 to 0.4 of it, and some lie between.", "The hybrid's gaps of these glasses can miss those of real films by about 2 eV either way. Silica's is 9.9 eV against a measured 8.9 (Afanas'ev and Stesmans, 2000).", "The quick quench leaves defects in some films, such as molecules of water, or silicon with under four anions."], "this_stack": {"electron_barrier_ev": 1.703, "hole_barrier_ev": 3.088, "r2scan_gap_at_one_k_point_ev": 2.241}, "mean_of_all_stacks": {"electron_barrier_ev": 1.728, "hole_barrier_ev": 3.062, "percent_with_a_gap": 100.0}, "partly_crystallised": false, "strongest_bragg_peak_of_the_cations": 0.226, "closest_pair_across_without_hydrogen": {"atoms": "Se–O", "angstrom": 2.84}, "hydrogens_on_no_anion": 0, "oxygens_with_two_or_more_hydrogens": 0, "quench_ps": 14.1, "structure_from_learned_potential": {"lattice_angstrom": [[11.424, 0.0, 0.0], [-5.712, 9.894, 0.0], [0.0, 0.0, 26.524]], "sites_fractional": [["W", 0.1553, 0.6742, 0.068], ["Se", 0.8208, 0.3411, 0.0072], ["Se", 0.8214, 0.3402, 0.131], ["W", 0.3217, 0.0069, 0.0674], ["Se", 0.9881, 0.6729, 0.0055], ["Se", 0.9891, 0.675, 0.1311], ["W", 0.1541, 0.1726, 0.0668], ["Se", 0.8232, 0.8412, 0.0046], ["Se", 0.8217, 0.841, 0.1302], ["W", 0.3213, 0.5073, 0.0669], ["Se", 0.9882, 0.1753, 0.0045], ["Se", 0.9889, 0.1736, 0.1303], ["W", 0.4889, 0.8431, 0.0665], ["Se", 0.1537, 0.507, 0.0049], ["Se", 0.1564, 0.5078, 0.1307], ["W", 0.4884, 0.3401, 0.0674], ["Se", 0.155, 0.0062, 0.0044], ["Se", 0.1558, 0.008, 0.1303], ["W", 0.6569, 0.6749, 0.067], ["Se", 0.3219, 0.3405, 0.0044], ["Se", 0.3206, 0.339, 0.1288], ["W", 0.8223, 0.0077, 0.0674], ["Se", 0.4891, 0.6743, 0.0044], ["Se", 0.4905, 0.6778, 0.1279], ["W", 0.6541, 0.1728, 0.0683], ["Se", 0.3203, 0.84, 0.0044], ["Se", 0.3231, 0.8414, 0.1301], ["W", 0.8216, 0.5084, 0.0687], ["Se", 0.4892, 0.1737, 0.0049], ["Se", 0.4875, 0.1736, 0.1304], ["W", 0.989, 0.8409, 0.0678], ["Se", 0.6563, 0.5071, 0.005], ["Se", 0.6529, 0.5075, 0.1304], ["W", 0.9891, 0.3408, 0.0683], ["Se", 0.6569, 0.0094, 0.0044], ["Se", 0.6552, 0.0067, 0.1303], ["O", 0.4097, 0.6306, 0.6904], ["Al", 0.5715, 0.5968, 0.3417], ["Al", 0.4027, 0.9153, 0.3944], ["O", 0.6433, 0.6692, 0.5553], ["O", 0.3485, 0.8891, 0.5502], ["O", 0.4007, 0.2707, 0.3966], ["O", 0.097, 0.5645, 0.8267], ["Tm", 0.8321, 0.5839, 0.4197], ["Al", 0.7336, 0.059, 0.51], ["Al", 0.803, 0.3162, 0.5624], ["Tm", 0.5202, 0.7471, 0.442], ["O", 0.1828, 0.6111, 0.6334], ["Al", 0.1276, 0.5171, 0.2802], ["O", 0.6152, 0.2007, 0.8227], ["O", 0.9057, 0.3389, 0.7921], ["O", 0.5349, 0.0864, 0.3904], ["Tm", 0.2636, 0.4372, 0.5418], ["Al", 0.6845, 0.8879, 0.7672], ["Tm", 0.7102, 0.5548, 0.6016], ["O", 0.3913, 0.6624, 0.5261], ["O", 0.7716, 0.6846, 0.7662], ["O", 0.5253, 0.5775, 0.4077], ["O", 0.1839, 0.4064, 0.28], ["O", 0.0064, 0.5382, 0.4239], ["Al", 0.2947, 0.6935, 0.6824], ["Al", 0.49, 0.4193, 0.4363], ["O", 0.9728, 0.802, 0.3631], ["O", 0.2438, 0.4555, 0.7773], ["Al", 0.4149, 0.2638, 0.3292], ["Al", 0.073, 0.9429, 0.6377], ["O", 0.4283, 0.509, 0.2193], ["Al", 0.52, 0.2279, 0.61], ["O", 0.3663, 0.8041, 0.449], ["O", 0.3836, 0.1436, 0.5693], ["O", 0.9883, 0.4817, 0.3154], ["O", 0.8258, 0.6122, 0.262], ["Tm", 0.0371, 0.1838, 0.4625], ["Al", 0.3916, 0.7654, 0.2921], ["O", 0.1263, 0.6345, 0.5194], ["Tm", 0.6608, 0.2432, 0.443], ["Al", 0.4458, 0.1341, 0.8144], ["O", 0.2626, 0.9475, 0.4012], ["O", 0.8998, 0.1107, 0.6655], ["O", 0.7289, 0.5755, 0.3486], ["O", 0.7075, 0.7673, 0.3187], ["O", 0.9304, 0.3466, 0.8986], ["O", 0.1712, 0.8702, 0.6222], ["Al", 0.9674, 0.9084, 0.4121], ["O", 0.7501, 0.2476, 0.2637], ["Al", 0.9891, 0.0746, 0.7108], ["O", 0.5378, 0.741, 0.7862], ["O", 0.3836, 0.8614, 0.6711], ["O", 0.2255, 0.6546, 0.7429], ["O", 0.9997, 0.4332, 0.7025], ["O", 0.8703, 0.9656, 0.7639], ["O", 0.5534, 0.8965, 0.2746], ["O", 0.008, 0.9217, 0.7008], ["Tm", 0.6807, 0.048, 0.6527], ["Al", 0.7367, 0.2053, 0.7818], ["Al", 0.5687, 0.2667, 0.7177], ["O", 0.5554, 0.2626, 0.3051], ["O", 0.881, 0.7741, 0.4551], ["Al", 0.959, 0.4105, 0.3773], ["O", 0.8827, 0.5886, 0.6502], ["O", 0.8924, 0.0477, 0.5164], ["O", 0.6452, 0.6331, 0.669], ["O", 0.9459, 0.9182, 0.595], ["O", 0.4878, 0.2902, 0.6648], ["Al", 0.9244, 0.847, 0.7575], ["O", 0.1634, 0.2063, 0.5308], ["O", 0.1186, 0.0602, 0.4308], ["O", 0.9683, 0.6177, 0.7537], ["Tm", 0.1624, 0.7543, 0.7934], ["O", 0.2373, 0.6766, 0.2605], ["Tm", 0.5827, 0.0906, 0.3103], ["Al", 0.6448, 0.5573, 0.7272], ["O", 0.4774, 0.4796, 0.7519], ["O", 0.272, 0.111, 0.3165], ["Tm", 0.995, 0.1303, 0.589], ["O", 0.3519, 0.8732, 0.3288], ["O", 0.5169, 0.0771, 0.6231], ["O", 0.6455, 0.4309, 0.45], ["O", 0.1502, 0.3552, 0.618], ["O", 0.5818, 0.8341, 0.6122], ["O", 0.3588, 0.9496, 0.8117], ["O", 0.0076, 0.8134, 0.807], ["O", 0.6552, 0.8886, 0.7033], ["Al", 0.5557, 0.7566, 0.5543], ["O", 0.6958, 0.032, 0.7996], ["Tm", 0.2977, 0.3078, 0.654], ["Tm", 0.0364, 0.6578, 0.5914], ["O", 0.6375, 0.8735, 0.5047], ["O", 0.8347, 0.5212, 0.8494], ["Al", 0.2875, 0.1032, 0.4218], ["O", 0.7549, 0.0641, 0.3311], ["Al", 0.4078, 0.5947, 0.758], ["Al", 0.3358, 0.2438, 0.5298], ["Tm", 0.7583, 0.4195, 0.3026], ["Al", 0.3574, 0.4838, 0.2785], ["O", 0.8786, 0.9926, 0.4048], ["O", 0.7059, 0.4387, 0.7246], ["Al", 0.2971, 0.747, 0.5094], ["Al", 0.5761, 0.7421, 0.6663], ["O", 0.9855, 0.2755, 0.3896], ["O", 0.4337, 0.6402, 0.3137], ["O", 0.6742, 0.3487, 0.5851], ["Al", 0.6541, 0.8868, 0.3239], ["Al", 0.065, 0.4368, 0.6407], ["O", 0.1003, 0.3877, 0.4909], ["Al", 0.3499, 0.9287, 0.6189], ["O", 0.5917, 0.1037, 0.5085], ["Al", 0.4274, 0.0558, 0.5236], ["O", 0.3814, 0.3863, 0.4869], ["O", 0.7778, 0.1335, 0.4481], ["Tm", 0.1776, 0.9102, 0.325], ["O", 0.5492, 0.8558, 0.3785], ["Al", 0.8493, 0.7377, 0.3113], ["O", 0.8447, 0.3773, 0.5003], ["O", 0.1568, 0.1184, 0.6346], ["O", 0.876, 0.6612, 0.5539], ["O", 0.4292, 0.2072, 0.7586], ["Al", 0.931, 0.4415, 0.8486], ["Al", 0.0943, 0.4782, 0.7667], ["O", 0.9502, 0.4256, 0.5955], ["Al", 0.8864, 0.5061, 0.7044], ["Al", 0.0186, 0.4824, 0.485], ["Tm", 0.3024, 0.2969, 0.7821], ["O", 0.7847, 0.3616, 0.3781], ["Al", 0.8725, 0.6348, 0.8031], ["O", 0.7826, 0.1502, 0.5738], ["O", 0.669, 0.1851, 0.7185], ["O", 0.1513, 0.2041, 0.73], ["Al", 0.837, 0.1134, 0.3887], ["Tm", 0.8407, 0.8203, 0.5283], ["O", 0.3689, 0.1348, 0.4809], ["O", 0.4532, 0.4312, 0.3144], ["O", 0.9932, 0.8712, 0.2752], ["O", 0.3381, 0.1843, 0.847], ["O", 0.3911, 0.3727, 0.5832], ["H", 0.824, 0.23, 0.262], ["H", 0.8767, 0.6457, 0.2313], ["H", 0.387, 0.5412, 0.1959], ["H", 0.9894, 0.8977, 0.2412], ["H", 0.4295, 0.9279, 0.8054], ["H", 0.8675, 0.3288, 0.9254], ["H", 0.6606, 0.0216, 0.8334], ["H", 0.3131, 0.1663, 0.8819]]}, "structure_after_r2scan": {"lattice_angstrom": [[11.424, 0.0, 0.0], [-5.712, 9.894, 0.0], [0.0, 0.0, 26.524]], "sites_fractional": [["W", 0.1523, 0.7241, 0.0785], ["Se", 0.8186, 0.3906, 0.0158], ["Se", 0.8186, 0.3921, 0.1415], ["W", 0.3181, 0.0577, 0.0785], ["Se", 0.9864, 0.7253, 0.0151], ["Se", 0.9851, 0.7246, 0.1407], ["W", 0.1503, 0.2238, 0.0779], ["Se", 0.818, 0.8918, 0.0154], ["Se", 0.8177, 0.8903, 0.1413], ["W", 0.3175, 0.5575, 0.0784], ["Se", 0.9839, 0.2244, 0.0153], ["Se", 0.9848, 0.2244, 0.1419], ["W", 0.4852, 0.8922, 0.0783], ["Se", 0.1508, 0.5571, 0.0153], ["Se", 0.1519, 0.5574, 0.142], ["W", 0.4846, 0.3911, 0.0779], ["Se", 0.1516, 0.0577, 0.0152], ["Se", 0.1511, 0.058, 0.1412], ["W", 0.6511, 0.7241, 0.078], ["Se", 0.3174, 0.391, 0.015], ["Se", 0.3167, 0.3896, 0.1404], ["W", 0.818, 0.0582, 0.0787], ["Se", 0.4842, 0.7245, 0.0153], ["Se", 0.4842, 0.7255, 0.1407], ["W", 0.6517, 0.2245, 0.0787], ["Se", 0.3181, 0.8911, 0.0154], ["Se", 0.3187, 0.8916, 0.1416], ["W", 0.8191, 0.5581, 0.0775], ["Se", 0.485, 0.2238, 0.0154], ["Se", 0.485, 0.2253, 0.1415], ["W", 0.9848, 0.8914, 0.0781], ["Se", 0.6516, 0.558, 0.0147], ["Se", 0.6529, 0.5569, 0.14], ["W", 0.9853, 0.3911, 0.0787], ["Se", 0.6521, 0.0585, 0.0155], ["Se", 0.651, 0.0579, 0.1419], ["O", 0.4053, 0.6182, 0.687], ["Al", 0.5707, 0.5795, 0.3397], ["Al", 0.4036, 0.9029, 0.392], ["O", 0.6384, 0.6562, 0.554], ["O", 0.3483, 0.8755, 0.5475], ["O", 0.398, 0.2561, 0.3934], ["O", 0.0937, 0.5481, 0.8259], ["Tm", 0.8362, 0.5703, 0.4163], ["Al", 0.7352, 0.0458, 0.5068], ["Al", 0.8051, 0.304, 0.5588], ["Tm", 0.5197, 0.7319, 0.4397], ["O", 0.1794, 0.5982, 0.6316], ["Al", 0.1308, 0.5044, 0.2702], ["O", 0.6157, 0.1894, 0.819], ["O", 0.9061, 0.3226, 0.7917], ["O", 0.5348, 0.0745, 0.3875], ["Tm", 0.2665, 0.424, 0.5396], ["Al", 0.6811, 0.8721, 0.7644], ["Tm", 0.7027, 0.5366, 0.5987], ["O", 0.3896, 0.6499, 0.5233], ["O", 0.7686, 0.6695, 0.763], ["O", 0.5251, 0.5617, 0.4052], ["O", 0.2003, 0.4059, 0.2602], ["O", 0.0114, 0.5225, 0.4188], ["Al", 0.2905, 0.682, 0.6805], ["Al", 0.4902, 0.4033, 0.4336], ["O", 0.9702, 0.7829, 0.3614], ["O", 0.2388, 0.4386, 0.7753], ["Al", 0.4135, 0.2518, 0.3258], ["Al", 0.0723, 0.9302, 0.6351], ["O", 0.4905, 0.5503, 0.222], ["Al", 0.5207, 0.212, 0.6071], ["O", 0.3659, 0.792, 0.4466], ["O", 0.3836, 0.1274, 0.5666], ["O", 0.994, 0.4593, 0.309], ["O", 0.8362, 0.6042, 0.2607], ["Tm", 0.0357, 0.1696, 0.4592], ["Al", 0.387, 0.7537, 0.289], ["O", 0.124, 0.6205, 0.5159], ["Tm", 0.6651, 0.2309, 0.439], ["Al", 0.4457, 0.121, 0.8116], ["O", 0.2612, 0.9329, 0.398], ["O", 0.9012, 0.0994, 0.6632], ["O", 0.7273, 0.56, 0.3456], ["O", 0.7017, 0.75, 0.3155], ["O", 0.9156, 0.3345, 0.9008], ["O", 0.1673, 0.8552, 0.6181], ["Al", 0.9672, 0.8929, 0.4097], ["O", 0.746, 0.2308, 0.2586], ["Al", 0.9881, 0.0607, 0.7086], ["O", 0.5346, 0.7232, 0.7823], ["O", 0.3735, 0.8502, 0.6707], ["O", 0.2256, 0.6389, 0.742], ["O", 0.9981, 0.4187, 0.7006], ["O", 0.8669, 0.9502, 0.7607], ["O", 0.5504, 0.881, 0.2714], ["O", 0.0068, 0.9079, 0.6982], ["Tm", 0.6834, 0.0364, 0.6494], ["Al", 0.7373, 0.1913, 0.7794], ["Al", 0.5697, 0.2537, 0.7157], ["O", 0.557, 0.2539, 0.3025], ["O", 0.8808, 0.7597, 0.453], ["Al", 0.9641, 0.3948, 0.3718], ["O", 0.8774, 0.571, 0.6475], ["O", 0.8933, 0.0336, 0.5139], ["O", 0.6408, 0.6191, 0.6665], ["O", 0.9448, 0.9065, 0.5929], ["O", 0.4926, 0.278, 0.6618], ["Al", 0.9217, 0.8322, 0.7545], ["O", 0.1645, 0.1936, 0.5281], ["O", 0.1181, 0.0455, 0.428], ["O", 0.9679, 0.6008, 0.7516], ["Tm", 0.16, 0.7383, 0.7925], ["O", 0.232, 0.6721, 0.2572], ["Tm", 0.579, 0.077, 0.3067], ["Al", 0.6397, 0.5423, 0.7244], ["O", 0.469, 0.4626, 0.7466], ["O", 0.2745, 0.0964, 0.312], ["Tm", 0.9972, 0.1187, 0.5863], ["O", 0.3551, 0.865, 0.326], ["O", 0.5174, 0.0613, 0.6203], ["O", 0.6468, 0.4157, 0.4453], ["O", 0.1532, 0.344, 0.616], ["O", 0.5756, 0.8213, 0.6101], ["O", 0.3597, 0.9367, 0.8082], ["O", 0.0039, 0.7973, 0.8038], ["O", 0.6531, 0.8762, 0.7005], ["Al", 0.5526, 0.7451, 0.5521], ["O", 0.6935, 0.0167, 0.7968], ["Tm", 0.3005, 0.2957, 0.6533], ["Tm", 0.0315, 0.6424, 0.5883], ["O", 0.6392, 0.8607, 0.5027], ["O", 0.8325, 0.508, 0.8468], ["Al", 0.2874, 0.0888, 0.4189], ["O", 0.7507, 0.0487, 0.3284], ["Al", 0.3994, 0.5794, 0.7544], ["Al", 0.3363, 0.2287, 0.5276], ["Tm", 0.7616, 0.4058, 0.2978], ["Al", 0.3721, 0.4867, 0.2708], ["O", 0.8767, 0.9747, 0.401], ["O", 0.7042, 0.4261, 0.7236], ["Al", 0.2951, 0.7339, 0.5066], ["Al", 0.5728, 0.7291, 0.6639], ["O", 0.9892, 0.2591, 0.3852], ["O", 0.4255, 0.6287, 0.312], ["O", 0.6736, 0.3322, 0.5811], ["Al", 0.6498, 0.8711, 0.3213], ["Al", 0.065, 0.4233, 0.6386], ["O", 0.104, 0.3751, 0.4879], ["Al", 0.3472, 0.9156, 0.6163], ["O", 0.5935, 0.0893, 0.5044], ["Al", 0.4292, 0.0418, 0.5202], ["O", 0.3854, 0.3733, 0.4852], ["O", 0.7858, 0.123, 0.4452], ["Tm", 0.1768, 0.8949, 0.3214], ["O", 0.5477, 0.8427, 0.3767], ["Al", 0.8471, 0.7246, 0.3093], ["O", 0.848, 0.3661, 0.4966], ["O", 0.1582, 0.1061, 0.633], ["O", 0.8695, 0.6451, 0.5515], ["O", 0.4288, 0.1955, 0.7561], ["Al", 0.9267, 0.4265, 0.848], ["Al", 0.0894, 0.4613, 0.7655], ["O", 0.9502, 0.4112, 0.5931], ["Al", 0.8844, 0.4917, 0.7019], ["Al", 0.0216, 0.4684, 0.4805], ["Tm", 0.2996, 0.2824, 0.7815], ["O", 0.7903, 0.3487, 0.3734], ["Al", 0.8687, 0.6188, 0.7999], ["O", 0.7847, 0.1376, 0.5705], ["O", 0.6722, 0.1742, 0.7157], ["O", 0.1501, 0.1872, 0.7289], ["Al", 0.8382, 0.0976, 0.3847], ["Tm", 0.8369, 0.8066, 0.526], ["O", 0.369, 0.1208, 0.4781], ["O", 0.4472, 0.4184, 0.3114], ["O", 0.9898, 0.8628, 0.2749], ["O", 0.3375, 0.1677, 0.845], ["O", 0.3932, 0.3572, 0.5817], ["H", 0.8178, 0.2107, 0.2545], ["H", 0.8962, 0.6476, 0.2326], ["H", 0.5595, 0.6446, 0.2223], ["H", 0.9841, 0.8975, 0.2425], ["H", 0.428, 0.9146, 0.7982], ["H", 0.8633, 0.3362, 0.9287], ["H", 0.6601, 0.0073, 0.8308], ["H", 0.3116, 0.148, 0.8798]]}, "definitions": "The barrier for holes is the channel's valence edge less the insulator's, and that for electrons is the insulator's conduction edge less the channel's. By our own rule, the glass's valence edge passes over one filled level for every 20 anions, which in oxides usually puts it 0.2 to 0.7 eV under the highest, and with nitrogen can put it further. Its conduction edge passes over up to as many empty levels that are spread over fewer than ten atoms.", "run_times": ["r²SCAN and HSE06 on the channel in our DFT code, 2 runs (3 to 12 atoms): 24 to 45 s each on 16 vCPUs (AMD EPYC, Intel Xeon).", "melt, quench and vibrations of the glass with PET-MAD, 6 runs (115 atoms): 1,409 to 2,331 s each on 4 vCPUs (AMD EPYC, Intel Xeon).", "r²SCAN relaxation of the glass in our DFT code, 6 runs (115 atoms): 147 to 387 s each on 16 vCPUs (AMD EPYC).", "levels of the glass in our DFT code, once with HSE06 and twice with dielectric-dependent PBE0, 6 runs (115 atoms): 240 to 818 s each on 16 vCPUs (AMD EPYC, Intel Xeon).", "melt and quench of the film with PET-MAD, 16 runs (147 atoms): 2,008 to 3,224 s each on 4 vCPUs (AMD EPYC).", "relaxation of the sheet on the film with PET-MAD and D3, 16 runs (183 atoms): 405 to 736 s each on 4 vCPUs (AMD EPYC, Intel Xeon).", "r²SCAN+rVV10 relaxation of the stack in our DFT code, 16 runs (183 atoms): 72 to 157 s each on 16 vCPUs (AMD EPYC)."]}